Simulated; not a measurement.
{"formula": "Sc4MnAg3", "space_group": "P4/mmm", "property": "electric field gradients and quadrupole couplings", "method": {"name": "r²SCAN", "program": "dft", "known_error": "In our tests on 74 crystals, none a known magnet or with a U, 83 quadrupole couplings lay typically 10% from the measured ones, but small ones can be far off, and in four salts with nearly degenerate d orbitals Fe's Mössbauer splittings were mostly 1.6 to 3 times too large."}, "notes": ["The gradients are those of the magnetic state, whose order, uneven filling of the orbitals or slight distortion can give a site a gradient or an asymmetry that the structure's symmetry forbids. An NQR line leaves out the hyperfine field of that order, which would split it.", "The remaining notes are on the crystal's structure and ground state.", "r²SCAN can give a metal moments that are too large, or that the real one lacks, and can choose the wrong order."], "caution": "Some of these results are doubtful; see the notes after them.", "structure": {"cell": {"a": 3.415, "c": 13.585}, "sites": [["Sc", "2g", 0, 0, 0.1209], ["Sc", "2g", 0, 0, 0.3744], ["Mn", "1c", 0.5, 0.5, 0], ["Ag", "1d", 0.5, 0.5, 0.5], ["Ag", "2h", 0.5, 0.5, 0.2468]], "relaxed_in": "r²SCAN", "starting_structure": "a calculated one from the Alexandria database"}, "values": {"sites": null}, "ground_state": {"method": "r²SCAN", "program": "dft", "energy_above_hull_meV_per_atom": 21, "magnetic_order": "antiferromagnetic"}, "notes_on_the_results": {"notes": ["The gradients are for atoms at rest. Vzz is the tensor's principal value of largest size, in 10²¹ V/m², and η its asymmetry. C_Q is the size of eQVzz/h, for ⁴⁵Sc, which has spin 7/2 and Q = −220 mb (Stone, IAEA, INDC(NDS)-0833, 2021). A site's number counts its element's sites in the structure's order. None is given as a value, since a gradient at Sc didn't settle.", "The gradient at Sc1 didn't settle, since its Vzz of about −0.13 changes by 0.05 on a coarser mesh of k-points.", "At Sc2, Vzz = +0.042 along c and η = 0, so ⁴⁵Sc has C_Q = 0.222 MHz and its highest NQR line at 0.048 MHz. A coarser mesh of k-points changes it by 86%.", "Vzz at other sites: Mn +2.43, Ag1 +0.70, Ag2 −3.06.", "At another element's site that isn't called unsure, a coarser mesh of k-points may change the gradient by up to a quarter, or by 0.04 × 10²¹ V/m² where it is small."]}, "run_times": {"this_property": ["r²SCAN single point with electric field gradients, 2 runs (16 atoms, spin-polarised): 27 s (288 k-points) and 45 s (676 k-points) on 16 vCPUs (AMD EPYC)."]}}